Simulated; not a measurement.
{"formula": "TlBi2ScO6", "space_group": "R3", "property": "electric field gradients and quadrupole couplings", "method": {"name": "r²SCAN", "program": "dft", "known_error": "In our tests on 74 crystals, 83 quadrupole couplings of various elements lay typically 10% from the measured ones, and within 25% four times in five, though small ones can be far off."}, "notes": ["The gradients are for atoms at rest. Vzz is the tensor's principal value of largest size. A coupling is the size of eQVzz/h, for the isotope's tabulated quadrupole moment Q (Stone, IAEA, INDC(NDS)-0833, 2021, and for Bi arXiv:2503.19488). A site's number counts its element's sites in the structure's order. The gradients are calculated with harder PAW data than usual, which can change the gradients at elements other than Bi by about a tenth.", "Spin–orbit coupling is left out, which can move the gradients at and beside Tl and Bi. In our tests it moved some heavy elements' by next to nothing, and Bi's in Bi₂Se₃ by over half.", "The remaining notes are on the crystal's structure and ground state.", "The gap in r²SCAN is typically 20 to 30% too narrow, by our tests."], "caution": "Some of these results are doubtful; see the notes after them.", "values": {"sites": {"Tl": {"Vzz_1e21_V_per_m2": 20.7, "asymmetry": 0.0}, "Bi1": {"Vzz_1e21_V_per_m2": -32.2, "asymmetry": 0.0, "Vzz_axis": "along c", "isotope": "209Bi", "quadrupole_coupling_size_MHz": 328, "highest_NQR_line_MHz": 54.7}, "Bi2": {"Vzz_1e21_V_per_m2": -39.8, "asymmetry": 0.0, "Vzz_axis": "along c", "isotope": "209Bi", "quadrupole_coupling_size_MHz": 406, "highest_NQR_line_MHz": 67.7}, "Sc": {"Vzz_1e21_V_per_m2": 2.62, "asymmetry": 0.0, "isotope": "45Sc", "quadrupole_coupling_size_MHz": 13.9, "highest_NQR_line_MHz": 2.99}, "O1": {"Vzz_1e21_V_per_m2": 3.51, "asymmetry": 0.89, "isotope": "17O", "quadrupole_coupling_size_MHz": 2.17, "highest_NQR_line_MHz": 0.585}, "O2": {"Vzz_1e21_V_per_m2": -6.17, "asymmetry": 0.72, "isotope": "17O", "quadrupole_coupling_size_MHz": 3.82, "highest_NQR_line_MHz": 1.06}}}, "structure": {"cell": {"a": 5.89, "c": 14.664}, "sites": [["Tl", "3a", 0, 0, 0], ["Bi", "3a", 0, 0, 0.2191], ["Bi", "3a", 0, 0, 0.7231], ["Sc", "3a", 0, 0, 0.5073], ["O", "9b", 0.0212, 0.4202, 0.783], ["O", "9b", 0.043, 0.7589, 0.6131]], "relaxed_in": "r²SCAN", "starting_structure": "a calculated one from the Alexandria database"}, "ground_state": {"method": "r²SCAN", "program": "dft", "energy_above_hull_meV_per_atom": 42, "magnetic_order": "none"}, "notes_on_the_results": {"notes": ["By Löwdin's projections, Bi1's p orbital along the axis of Vzz holds 0.60 electrons, and the two across it 0.52 each on average; Bi2's p orbital along the axis of Vzz holds 0.61 electrons, and the two across it 0.51 each on average. These counts move charge from anions to cations, so they compare only between sites with like neighbours, and to about 0.03 electron. In our tests an imbalance of under 0.2 electron followed the gradient poorly.", "Where the asymmetry is near 1, Vzz's sign and axis say little."]}, "run_times": {"this_property": ["r²SCAN single point with electric field gradients (10 atoms, 320 k-points, 800 eV cutoff): 42 s on 4 vCPUs (Intel Xeon).", "r²SCAN single point (10 atoms, 320 k-points): 23 s on 4 vCPUs (Intel Xeon).", "Together these used 4.3 vCPU-minutes."]}}